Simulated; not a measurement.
{"formula": "La3Mn2Sb3O14", "space_group": "R-3m", "property": "Mössbauer parameters", "of": {"nucleus": "121Sb"}, "method": {"name": "r²SCAN", "program": "dft", "known_error": "In our tests its isomer shifts missed 16 measured ones by 0.5 mm/s on average, and its quadrupole couplings missed 83 measured ones of various elements, three of them Sb's, by 10% in the median."}, "notes": ["Those differ slightly, which adds to the error of any difference between the runs, and can by itself fail a check.", "The parameters are for atoms at rest. Velocities are for the γ ray of 37.13 keV. They are calculated without the U, on the structure and in the magnetic order that r²SCAN+U gave. The coupling is eQVzz, for the ground level's tabulated quadrupole moment Q of −543 mb (Stone, IAEA, INDC(NDS)-0833, 2021).", "The hyperfine field rests on the calculated magnetic order, leaves out its orbital and dipolar parts, and isn't given as a value. At Sb in Pd₂MnSb it was 15% too large (Phys. Rev. C 13, OSTI 7362589).", "The isomer shift is against InSb, from the density at the nucleus by a straight line that is fitted to the measured shifts of 16 sites. In our tests that line put InSb itself at +0.47 mm/s, and not at zero. How well it ranks similar crystals hasn't been tested.", "Spin–orbit coupling is left out, which can move the gradients at and beside Sb. In our tests it moved some heavy elements' by next to nothing, and Bi's in Bi₂Se₃ by over half.", "The gradients are those of the magnetic state, whose order, uneven filling of the orbitals or slight distortion can give a site a gradient or an asymmetry that the structure's symmetry forbids.", "The remaining notes are on the crystal's structure and ground state.", "In our tests on oxides of divalent Mn or Ni, the gap in r²SCAN with a U was mostly too narrow, by up to 1.8 eV.", "r²SCAN+U can choose the wrong magnetic order, or give one to a crystal that really has none."], "caution": "The crystal's structure or ground state is in some doubt; see the notes after the results.", "values": {"sites": {"Sb": {"isomer_shift_mm_per_s": 7.84, "quadrupole_coupling_mm_per_s": 6.64, "Vzz_1e21_V_per_m2": -15.1, "asymmetry": 0.01, "Vzz_axis": "along c (towards a neighbouring O)", "contact_hyperfine_field_T": null}}}, "structure": {"cell": {"a": 7.566, "c": 17.813}, "sites": [["La", "9d", 0.5, 0, 0.5], ["Mn", "3a", 0, 0, 0], ["Mn", "3b", 0, 0, 0.5], ["Sb", "9e", 0.5, 0, 0], ["O", "6c", 0, 0, 0.1131], ["O", "18h", 0.1312, 0.8688, 0.6852], ["O", "18h", 0.1472, 0.8528, 0.4415]], "relaxed_in": "r²SCAN+U (U = 1.7 eV on Mn)", "starting_structure": "a calculated one from the Materials Project"}, "ground_state": {"method": "r²SCAN+U", "program": "dft", "energy_above_hull_meV_per_atom": 0, "magnetic_order": "ferrimagnetic", "kind_of_order_is_decided_in_this_method": false}, "notes_on_the_results": {"notes": ["At Sb the calculation gives a contact hyperfine field of +20.4 T, counted as positive along the crystal's net spin moment.", "By Löwdin's projections, Sb's valence shell holds 0.99 s and 1.77 p electrons, of which the p orbital along the axis of Vzz holds 0.59 electrons, and the two across it 0.59 each on average. These counts move charge from anions to cations, so they compare only between sites with like neighbours, and to about 0.03 electron. In our tests an imbalance of under 0.2 electron followed the gradient poorly. In a few test crystals an s electron was worth about −19 mm/s of shift, and a p electron +1.", "The remaining notes are on the crystal's structure and ground state.", "The magnetic order is undecided, since the lowest states are too close to rank with confidence."]}, "run_times": {"this_property": ["r²SCAN single point (22 atoms, 3×3×3 k-mesh, spin-polarised): 13 s on 4 vCPUs (Intel Xeon 6975P-C).", "r²SCAN single point (22 atoms, 5×5×5 k-mesh, spin-polarised): 9 s on 16 vCPUs (AMD EPYC).", "r²SCAN single point with electric field gradients (22 atoms, 5×5×5 k-mesh, spin-polarised): 19 s on 16 vCPUs (AMD EPYC).", "r²SCAN single point (22 atoms, 5×5×5 k-mesh, spin-polarised): 19 s on 16 vCPUs (AMD EPYC).", "Together these used 13 vCPU-minutes."]}}